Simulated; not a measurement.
{"formula": "Y3AgS", "space_group": "Pnma", "property": "Bader charges", "method": {"name": "r²SCAN+rVV10, with Bader's analysis of the density", "program": "our DFT code", "known_error": "In our tests on over 100 crystals, our DFT code's and VASP's mean charges of an element differed by 0.01 e in the median, and by about 0.3 e at most, in perchlorates, where our DFT code's match a calculation with all the electrons."}, "notes": ["Sites are numbered by element in the order of the structure's list, and are given only where an element's atoms differ by 0.05 e or more.", "A Bader charge is not an oxidation state: in a salt it's usually smaller, and in an alloy it also counts how the atoms share the space.", "Our own script averages the atoms' charges, and gives any maximum of the density on a bond between two like atoms of a non-metal or metalloid to those atoms.", "Electrons between the atoms, as in an electride, count as an atom's unless the density has a maximum there."], "structure": {"cell": {"a": 8.97, "b": 3.83, "c": 14.699}, "sites": [["Y", "4c", 0.0122, 0.25, 0.1086], ["Y", "4c", 0.1619, 0.25, 0.5439], ["Y", "4c", 0.3176, 0.25, 0.7901], ["Ag", "4c", 0.4074, 0.25, 0.192], ["S", "4c", 0.1779, 0.25, 0.9537]], "relaxed_in": "r²SCAN+rVV10", "starting_structure": "a calculated one from the Alexandria database"}, "values": {"mean_charges_e": {"Y": 1.36, "Ag": -2.3, "S": -1.79}, "charges_of_unlike_sites_e": {"Y1": 1.43, "Y2": 1.12, "Y3": 1.53}, "mean_basin_volumes_Å3": {"Y": 20.0, "Ag": 39.4, "S": 26.9}}, "ground_state": {"method": "r²SCAN+rVV10", "program": "our DFT code", "energy_above_hull_meV_per_atom": 34, "magnetic_order": "none"}, "run_times": {"this_property": ["Our DFT code, r²SCAN+rVV10 single point with Bader charges (20 atoms, 168 k-points): 29 s on 16 vCPUs (AMD EPYC)."]}}